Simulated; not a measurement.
{"material": "amorphous SiO₂/largely crystalline HfO₂ with an oxide layer of 75% Ca and 25% Mg", "family": "dipole layers between amorphous silica and largely crystalline hafnia", "design": {"dopant": "Ca", "codopant": "Mg", "share": 25}, "added_cations_1e14_per_cm2": {"Ca": 5.44, "Mg": 1.81}, "method": "Learned potentials made this structure. NEP89 quenched the two films, and PET-MAD relaxed them, and then, with every mass set to 25 u, melted the middle of the stack at 5000 K, held it at 3200 K for 4.5 ps, cooled it to 1400 K in 9 ps and then to 100 K, and relaxed it. r²SCAN at 500 eV (PAW, Γ point, dipole correction) then relaxed it for up to 12 steps, towards 0.12 eV/Å. Atoms tagged 0 stayed where the potentials put them, and those tagged 2 moved as one body. The undoped stacks' and crystalline oxides' values were calculated beforehand in the DFT code, with the same PAW files. A threshold shift is the vacuum step of a blank, which is the same stack with a layer of HfO₂, less this stack's.", "check_against_measurements": "This method missed its check: for six elements, differences between mean shifts were 0.32 V off, where 0.25 was allowed and predicting no change gives 0.44. That supports a large change's direction, and not its size. The other quantities are unchecked. No measured shift was compared for Ca.", "limits": "There is no silicon channel, gate metal or fixed charge, and the layer was put at the interface by hand. The potentials have no explicit long-range electrostatics. PET-MAD's energies favour large dipoles more than r²SCAN's do, so it probably exaggerates differences between layers. The slab's free faces can set its gap. The melt's height is fixed by an assumed volume for each oxide, which the added thickness mostly repeats.", "note": "This is one small glass. Its step scatters from glass to glass by 0.6 to 1.2 V, depending on the layer, so only the mean of many is a prediction. A state's shares are as the DFT code divides it among the atoms, and another division would give other shares.", "zero_of_the_shifts": "The blank only adds HfO₂ to HfO₂, which should shift nothing, yet its vacuum step lies 0.26 ± 0.05 V from that of the stack with no layer, for an unknown cause. So the zero of these shifts is unsure by about that much, and those from the blank were mostly more negative than the measured ones.", "threshold_shift_of_all_cells_V": {"mean": -0.756, "standard_error": 0.079, "cells": 127, "mean_from_the_stack_with_no_layer": -0.495}, "r2SCAN": {"vacuum_step_hafnia_less_silica_eV": -0.573, "slab_gap_eV": 4.067, "highest_filled_state_shares": {"O": 0.94, "Si": 0.0, "Hf": 0.01, "Ca": 0.03, "Mg": 0.01}, "lowest_empty_state_shares": {"O": 0.61, "Si": 0.14, "Hf": 0.14, "Ca": 0.09, "Mg": 0.02}, "threshold_shift_V": -0.855, "largest_force_left_eV_per_angstrom": 0.251, "dopants": {"Ca": {"effective_coordination_number": 4.87, "oxygen_bond_angstrom": 2.336, "share_of_its_oxygens_on_Si": 0.62, "share_of_its_oxygens_on_Hf": 0.42}, "Mg": {"effective_coordination_number": 4.15, "oxygen_bond_angstrom": 1.999, "share_of_its_oxygens_on_Si": 0.5, "share_of_its_oxygens_on_Hf": 0.5}}, "Si_O_Si_bridges": 43, "oxygens_on_one_Si": 10, "O_O_bonds": 0}, "structure_from_the_learned_potentials": {"cell_angstrom": [10.5, 10.5, 28.0], "elements": "O Si Si Si O O O Si O O O Si Si O Si O Si Si Si O Si O O Si O O O Si Si O O O O O Si O O Si O O Si O O O O Si O O Si O O O O Si O Si O O O Si Si O O Si O O O O O O O O O O O O O O O Hf O O O Hf O O O Hf O O Hf O Hf O O O O Hf O O O Hf O O Hf O O Hf Hf Hf O O O Hf O Hf O O O O O Hf Hf Hf Hf O O O Hf Hf O O Hf O O O Hf Hf Hf O Hf O O O O O Ca Mg O Ca Ca O Mg Ca O O Ca O O Ca", "tags": "0011110000011011100100011010011000111010011111001101010011111000110111101221211111121212122121112112222112212112212122121212211112221222112122211111111111111111", "positions_angstrom": [[3.377, 3.662, 5.838], [4.443, 4.417, 6.821], [7.054, 6.473, 9.015], [1.844, 9.62, 13.552], [7.556, 7.109, 12.489], [1.99, 6.974, 11.915], [4.053, 10.207, 8.286], [3.452, 9.07, 7.283], [10.32, 10.194, 5.651], [0.429, 7.787, 6.934], [9.6, 4.135, 7.149], [4.82, 9.307, 12.703], [4.672, 10.149, 9.857], [0.727, 4.237, 5.194], [4.886, 4.796, 13.977], [3.649, 0.707, 10.575], [0.891, 7.959, 11.294], [1.226, 7.245, 8.283], [0.24, 4.218, 8.267], [3.398, 5.407, 13.551], [5.361, 7.169, 6.766], [0.87, 9.965, 8.106], [9.397, 2.346, 5.16], [8.314, 7.895, 11.366], [0.786, 1.049, 10.069], [4.699, 8.564, 6.379], [7.882, 4.115, 11.278], [9.644, 3.925, 5.562], [10.428, 0.563, 8.781], [3.386, 10.057, 13.217], [9.023, 10.301, 9.132], [4.219, 6.012, 6.699], [7.773, 5.666, 7.793], [6.551, 6.678, 5.774], [2.213, 1.542, 10.724], [5.164, 3.377, 10.793], [10.019, 3.653, 9.681], [0.819, 9.331, 6.606], [5.06, 3.238, 14.322], [2.749, 7.837, 8.121], [1.814, 3.294, 6.04], [8.083, 7.398, 9.829], [2.22, 1.926, 12.267], [10.479, 9.618, 17.043], [8.1, 1.722, 10.442], [2.321, 5.424, 12.269], [6.019, 4.172, 6.429], [0.948, 5.666, 8.379], [7.817, 0.155, 10.16], [6.263, 0.043, 9.68], [9.992, 1.498, 7.528], [1.153, 9.371, 12.044], [1.41, 1.772, 5.63], [3.794, 3.855, 9.932], [2.364, 9.515, 6.155], [7.235, 5.285, 6.284], [4.946, 8.056, 13.704], [2.588, 2.821, 9.846], [0.81, 7.902, 9.7], [9.042, 2.992, 10.912], [6.316, 4.521, 11.236], [4.112, 3.984, 8.346], [5.928, 7.349, 8.294], [10.37, 1.303, 5.946], [6.184, 5.572, 10.033], [9.682, 2.528, 12.291], [1.483, 3.366, 7.638], [8.146, 9.562, 11.383], [4.67, 8.98, 11.032], [9.888, 7.517, 11.716], [3.167, 4.998, 10.917], [8.346, 4.826, 5.167], [3.412, 1.578, 17.211], [3.423, 5.38, 21.022], [10.422, 0.129, 21.019], [8.637, 1.545, 19.034], [6.921, 7.908, 20.832], [5.154, 4.05, 18.928], [6.714, 1.686, 17.161], [3.424, 8.176, 18.651], [5.101, 6.755, 19.052], [3.309, 6.913, 16.979], [9.122, 8.241, 14.51], [10.423, 3.906, 22.408], [1.706, 1.502, 19.192], [8.671, 2.613, 22.779], [6.844, 4.322, 17.116], [1.672, 1.243, 21.302], [3.45, 9.613, 17.128], [5.171, 7.865, 22.788], [3.423, 3.905, 22.405], [0.897, 0.198, 14.282], [5.174, 1.242, 21.302], [0.053, 6.936, 17.053], [1.704, 6.768, 19.165], [6.849, 9.658, 17.079], [3.421, 2.654, 20.819], [8.659, 0.401, 17.22], [5.147, 1.507, 19.201], [1.676, 5.053, 22.839], [3.422, 0.127, 21.016], [8.672, 6.498, 21.319], [1.671, 2.612, 22.773], [0.998, 4.745, 12.848], [1.683, 5.502, 17.605], [8.672, 10.309, 22.836], [10.423, 5.382, 21.026], [6.981, 8.208, 18.645], [10.421, 9.162, 22.414], [1.701, 0.313, 17.559], [0.044, 4.393, 17.123], [5.172, 2.611, 22.774], [10.415, 2.658, 20.821], [8.684, 5.492, 17.22], [5.173, 5.052, 22.838], [10.364, 8.204, 18.701], [10.413, 7.909, 20.833], [8.67, 7.866, 22.794], [8.682, 9.33, 18.797], [6.921, 2.656, 20.82], [6.951, 6.878, 17.115], [8.672, 1.246, 21.305], [6.911, 2.96, 18.716], [5.174, 6.494, 21.316], [6.924, 3.905, 22.407], [5.178, 9.283, 18.98], [3.373, 4.405, 17.172], [1.674, 4.043, 19.032], [5.145, 0.271, 17.599], [3.422, 9.161, 22.411], [6.924, 5.381, 21.024], [1.673, 10.308, 22.833], [10.408, 2.954, 18.682], [5.171, 10.308, 22.834], [1.67, 7.866, 22.786], [8.674, 5.054, 22.84], [5.163, 5.503, 17.408], [3.422, 2.945, 18.705], [6.922, 9.16, 22.414], [5.196, 5.778, 15.245], [1.672, 6.495, 21.316], [6.923, 0.128, 21.019], [3.42, 7.906, 20.831], [8.724, 6.794, 19.082], [1.875, 8.27, 14.503], [0.069, 1.61, 17.218], [7.269, 2.984, 15.264], [3.578, 7.26, 14.886], [1.666, 9.295, 18.932], [6.98, 7.441, 14.71], [4.47, 1.688, 12.758], [8.511, 5.157, 15.252], [0.181, 8.338, 15.578], [9.496, 6.002, 13.433], [5.892, 10.488, 12.893], [5.884, 5.036, 12.701], [0.75, 2.544, 13.749], [8.571, 1.081, 15.353], [8.67, 4.066, 18.77], [9.048, 10.309, 13.602]]}, "structure_after_r2SCAN": {"cell_angstrom": [10.5, 10.5, 28.0], "elements": "O Si Si Si O O O Si O O O Si Si O Si O Si Si Si O Si O O Si O O O Si Si O O O O O Si O O Si O O Si O O O O Si O O Si O O O O Si O Si O O O Si Si O O Si O O O O O O O O O O O O O O O Hf O O O Hf O O O Hf O O Hf O Hf O O O O Hf O O O Hf O O Hf O O Hf Hf Hf O O O Hf O Hf O O O O O Hf Hf Hf Hf O O O Hf Hf O O Hf O O O Hf Hf Hf O Hf O O O O O Ca Mg O Ca Ca O Mg Ca O O Ca O O Ca", "tags": "0011110000011011100100011010011000111010011111001101010011111000110111101221211111121212122121112112222112212112212122121212211112221222112122211111111111111111", "positions_angstrom": [[3.377, 3.662, 5.838], [4.443, 4.417, 6.821], [7.07, 6.483, 8.984], [2.022, 9.656, 13.474], [7.609, 6.988, 12.357], [2.11, 7.117, 11.784], [4.053, 10.207, 8.286], [3.452, 9.07, 7.283], [10.32, 10.194, 5.651], [0.429, 7.787, 6.934], [9.6, 4.135, 7.149], [4.971, 9.425, 12.512], [4.678, 10.273, 9.808], [0.727, 4.237, 5.194], [4.95, 4.887, 13.758], [3.588, 0.772, 10.532], [0.907, 8.029, 11.277], [1.226, 7.245, 8.283], [0.24, 4.218, 8.267], [3.461, 5.513, 13.402], [5.361, 7.169, 6.766], [0.87, 9.965, 8.106], [9.397, 2.346, 5.16], [8.36, 7.868, 11.315], [0.733, 1.079, 10.079], [4.699, 8.564, 6.379], [7.87, 4.06, 11.172], [9.644, 3.925, 5.562], [10.428, 0.563, 8.781], [3.498, 10.052, 12.984], [9.011, 10.297, 9.079], [4.219, 6.012, 6.699], [7.773, 5.666, 7.793], [6.551, 6.678, 5.774], [2.146, 1.596, 10.772], [5.138, 3.321, 10.718], [10.019, 3.66, 9.666], [0.819, 9.331, 6.606], [5.117, 3.338, 14.112], [2.749, 7.837, 8.121], [1.814, 3.294, 6.04], [8.147, 7.362, 9.774], [2.056, 1.879, 12.324], [10.611, 9.519, 16.508], [8.224, 1.639, 10.536], [2.399, 5.551, 12.13], [6.019, 4.172, 6.429], [0.948, 5.666, 8.379], [7.795, 0.142, 10.092], [6.261, 0.208, 9.581], [9.992, 1.498, 7.528], [1.083, 9.476, 12.066], [1.41, 1.772, 5.63], [3.771, 3.881, 9.911], [2.364, 9.515, 6.155], [7.235, 5.285, 6.284], [5.156, 8.198, 13.503], [2.504, 2.918, 9.944], [0.784, 7.953, 9.678], [9.085, 2.975, 10.876], [6.294, 4.461, 11.082], [4.112, 3.984, 8.346], [5.928, 7.349, 8.294], [10.37, 1.303, 5.946], [6.196, 5.499, 9.891], [9.733, 2.748, 12.302], [1.483, 3.366, 7.638], [8.086, 9.508, 11.275], [4.784, 9.046, 10.884], [9.934, 7.52, 11.708], [3.267, 5.134, 10.79], [8.346, 4.826, 5.167], [3.686, 1.426, 16.525], [3.655, 5.252, 20.387], [10.654, 0.001, 20.384], [8.9, 1.378, 18.329], [7.154, 7.779, 20.196], [5.379, 3.878, 18.367], [6.93, 1.528, 16.503], [3.629, 8.1, 18.064], [5.361, 6.65, 18.492], [3.484, 6.766, 16.53], [9.093, 8.766, 14.221], [10.655, 3.778, 21.772], [1.943, 1.365, 18.498], [8.903, 2.484, 22.144], [7.06, 4.196, 16.564], [1.904, 1.115, 20.666], [3.751, 9.412, 16.382], [5.404, 7.737, 22.152], [3.655, 3.777, 21.769], [1.45, 0.286, 14.456], [5.406, 1.114, 20.666], [0.183, 6.791, 16.491], [1.878, 6.669, 18.573], [7.079, 9.488, 16.384], [3.653, 2.526, 20.183], [8.842, 0.231, 16.541], [5.378, 1.359, 18.548], [1.908, 4.924, 22.203], [3.654, -0.001, 20.38], [8.905, 6.37, 20.684], [1.904, 2.484, 22.137], [1.085, 4.822, 12.618], [1.912, 5.37, 17.041], [8.905, 10.181, 22.2], [10.655, 5.254, 20.391], [7.208, 8.083, 18.079], [10.654, 9.034, 21.779], [1.922, 0.18, 16.731], [0.332, 4.232, 16.455], [5.405, 2.483, 22.138], [10.647, 2.529, 20.185], [8.93, 5.339, 16.681], [5.405, 4.923, 22.202], [10.575, 8.108, 18.119], [10.646, 7.781, 20.197], [8.902, 7.738, 22.158], [8.86, 9.204, 18.231], [7.153, 2.527, 20.184], [7.258, 6.73, 16.596], [8.904, 1.117, 20.669], [7.141, 2.789, 18.084], [5.407, 6.366, 20.68], [7.156, 3.776, 21.772], [5.406, 9.178, 18.339], [3.604, 4.268, 16.596], [1.909, 3.925, 18.441], [5.372, 0.125, 16.928], [3.655, 9.032, 21.775], [7.157, 5.252, 20.388], [1.906, 10.179, 22.197], [10.693, 2.789, 18.04], [5.404, 10.179, 22.198], [1.902, 7.738, 22.15], [8.906, 4.925, 22.204], [5.394, 5.363, 16.934], [3.643, 2.767, 18.066], [7.155, 9.032, 21.778], [5.399, 5.907, 14.91], [1.905, 6.367, 20.68], [7.156, -0.001, 20.384], [3.652, 7.777, 20.195], [8.965, 6.656, 18.518], [1.98, 8.244, 14.27], [0.416, 1.586, 16.488], [7.419, 2.933, 14.692], [3.778, 7.433, 14.678], [1.909, 9.189, 18.195], [7.165, 7.718, 14.481], [4.306, 1.735, 12.822], [8.786, 4.908, 14.726], [0.174, 8.17, 15.072], [9.358, 5.372, 12.714], [5.922, 10.705, 12.676], [5.9, 5.095, 12.472], [0.61, 2.586, 14.145], [8.949, 1.255, 14.801], [8.935, 3.896, 18.149], [9.316, 10.53, 13.043]]}, "run_times": ["melt and quench of 2 cells with the learned potential PET-MAD, 64 runs (160 atoms): 1,933 to 5,438 s each on 4 vCPUs (AMD EPYC, Intel Xeon).", "r²SCAN relaxation, 127 runs (160 atoms): 93 to 488 s each on 16 vCPUs (AMD EPYC, Intel Xeon).", "HSE06 single point, 4 runs (160 atoms): 426 to 916 s each on 16 vCPUs (AMD EPYC, Intel Xeon)."]}